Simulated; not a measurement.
{"formula": "SrCaLaBiO6", "space_group": "P-4n2", "property": "phonon spectrum", "method": {"name": "harmonic phonons by finite displacements in r²SCAN", "program": "Our DFT code for the forces and phonopy 4.13 for the interpolation, with our own scripts for the force constants and sums", "known_error": "In our tests of r²SCAN, 11 of 136 crystals with a measured structure had an imaginary mode, and in 7 crystals whose lowest mode was at 20i to 73i cm⁻¹, VASP's lay within 9 cm⁻¹ of it."}, "notes": ["The force constants are from frozen waves at 6 distinct wavevectors, on a superlattice that is at least 11 Å across.", "The LO–TO splitting is from Born charges and ε∞ found by perturbation theory in our DFT code with r²SCAN.", "The optical frequencies at Γ are without the shift of the longitudinal modes.", "The zone's boundary is listed only where a wave doubles the cell.", "The dispersion's lines are in the reciprocal axes of the conventional cell, and run from Γ up to the wave that doubles the primitive cell. A point with * is interpolated, which is least sure for the lowest branches, and can make a real mode imaginary. At ζ = 0 the longitudinal modes have their shift for that direction.", "A negative frequency is an imaginary one.", "The vibrations are calculated without spin–orbit coupling, which can shift them with such heavy atoms.", "The remaining notes are on the crystal's structure and ground state.", "The gap in r²SCAN is typically 20 to 30% too narrow, by our tests."], "caution": "Some of these results are doubtful; see the notes after them.", "values": {"has_imaginary_modes": true, "most_imaginary_frequency_cm-1": -173, "most_imaginary_at": "Γ", "highest_frequency_cm-1": 711, "optical_frequencies_at_gamma_cm-1": [-173, -173, -94, -94, -31, -31, 35, 35, 78, 86, 86, 110, 110, 112, 118, 136, 139, 139, 145, 145, 152, 199, 199, 229, 240, 240, 260, 264, 276, 276, 276, 286, 289, 289, 294, 294, 312, 312, 315, 331, 334, 334, 381, 398, 459, 516, 530, 545, 550, 550, 551, 551, 628, 632, 633, 680, 692], "highest_longitudinal_frequency_at_gamma_cm-1": 711, "frequencies_at_zone_boundary_cm-1": {"Z": [-133, -133, -121, -121, 12, 12, 14, 14, 63, 63, 71, 71, 98, 98, 98, 98, 111, 111, 112, 112, 166, 166, 175, 175, 192, 192, 249, 249, 253, 253, 258, 258, 285, 285, 289, 289, 290, 290, 293, 293, 325, 325, 330, 330, 389, 389, 445, 445, 523, 523, 550, 550, 550, 550, 569, 569, 671, 671, 702, 702], "X": [-123, -123, -68, -68, 41, 41, 60, 60, 74, 74, 87, 87, 89, 89, 95, 95, 113, 113, 119, 119, 121, 121, 186, 186, 202, 202, 231, 231, 250, 250, 259, 259, 273, 273, 279, 279, 292, 292, 309, 309, 320, 320, 350, 350, 391, 391, 431, 431, 519, 519, 546, 546, 552, 552, 627, 627, 632, 632, 686, 686], "R": [-121, -121, -73, -73, 28, 28, 58, 58, 63, 63, 78, 78, 87, 87, 98, 98, 109, 109, 116, 116, 150, 150, 184, 184, 200, 200, 213, 213, 250, 250, 272, 272, 273, 273, 279, 279, 290, 290, 310, 310, 332, 332, 347, 347, 384, 384, 430, 430, 520, 520, 550, 550, 558, 558, 573, 573, 677, 677, 680, 680], "M": [-98, -98, 26, 26, 38, 38, 51, 51, 78, 78, 94, 94, 97, 97, 110, 110, 118, 118, 122, 122, 133, 133, 200, 200, 200, 200, 207, 207, 228, 228, 261, 261, 273, 273, 273, 273, 278, 278, 299, 299, 344, 344, 364, 364, 392, 392, 431, 431, 531, 531, 548, 548, 557, 557, 613, 613, 632, 632, 683, 683], "A": [-86, -86, 25, 25, 32, 42, 47, 51, 77, 77, 92, 92, 96, 101, 101, 106, 108, 110, 110, 114, 137, 144, 184, 184, 189, 198, 211, 211, 218, 240, 258, 258, 263, 263, 278, 285, 312, 312, 315, 315, 318, 323, 350, 350, 395, 395, 432, 432, 547, 550, 550, 550, 555, 555, 561, 562, 669, 671, 674, 676]}, "dispersion_cm-1": {"(ζ, 0, 0)": {"ζ = 0": [-173, -171, -94, -93, -31, 0, 0, 0, 28, 35, 78, 86, 86, 110, 110, 112, 118, 128, 136, 139, 143, 145, 148, 152, 199, 210, 229, 240, 246, 260, 264, 276, 276, 286, 288, 289, 291, 294, 311, 312, 315, 331, 334, 334, 381, 388, 398, 459, 516, 530, 545, 550, 550, 551, 628, 631, 632, 633, 680, 692], "ζ = 1/4*": [-157, -146, -94, -71, -28, 28, 45, 48, 56, 65, 81, 90, 94, 99, 106, 109, 117, 118, 128, 129, 132, 134, 159, 167, 210, 211, 215, 234, 236, 263, 269, 271, 278, 283, 284, 287, 292, 298, 304, 308, 314, 318, 330, 364, 375, 398, 406, 450, 516, 525, 546, 549, 550, 552, 627, 629, 632, 633, 681, 690], "ζ = 1/2": [-123, -123, -68, -68, 41, 41, 60, 60, 74, 74, 87, 87, 89, 89, 95, 95, 113, 113, 119, 119, 121, 121, 186, 186, 202, 202, 231, 231, 250, 250, 259, 259, 273, 273, 279, 279, 292, 292, 309, 309, 320, 320, 350, 350, 391, 391, 431, 431, 519, 519, 546, 546, 552, 552, 627, 627, 632, 632, 686, 686]}, "(ζ, ζ, 0)": {"ζ = 0": [-173, -171, -94, -93, -31, 0, 0, 0, 28, 35, 78, 86, 86, 110, 110, 112, 118, 128, 136, 139, 143, 145, 148, 152, 199, 210, 229, 240, 246, 260, 264, 276, 276, 286, 288, 289, 291, 294, 311, 312, 315, 331, 334, 334, 381, 388, 398, 459, 516, 530, 545, 550, 550, 551, 628, 631, 632, 633, 680, 692], "ζ = 1/4*": [-145, -115, -81, -65, 28, 40, 48, 59, 62, 84, 85, 86, 94, 96, 105, 107, 112, 115, 116, 125, 132, 140, 166, 187, 201, 213, 216, 230, 234, 256, 264, 266, 268, 274, 278, 281, 285, 291, 303, 309, 320, 332, 342, 373, 373, 398, 413, 444, 520, 530, 544, 548, 552, 554, 623, 624, 632, 632, 682, 688], "ζ = 1/2": [-98, -98, 26, 26, 38, 38, 51, 51, 78, 78, 94, 94, 97, 97, 110, 110, 118, 118, 122, 122, 133, 133, 200, 200, 200, 200, 207, 207, 228, 228, 261, 261, 273, 273, 273, 273, 278, 278, 299, 299, 344, 344, 364, 364, 392, 392, 431, 431, 531, 531, 548, 548, 557, 557, 613, 613, 632, 632, 683, 683]}, "(0, 0, ζ)": {"ζ = 0": [-173, -173, -94, -94, -31, -31, 0, 0, 0, 35, 35, 78, 86, 86, 110, 110, 113, 136, 139, 139, 145, 145, 152, 166, 199, 199, 229, 240, 240, 260, 276, 276, 276, 286, 289, 289, 294, 294, 312, 312, 314, 331, 334, 334, 375, 398, 428, 459, 516, 530, 545, 550, 550, 551, 551, 628, 632, 680, 692, 711], "ζ = 1/4*": [-159, -159, -101, -101, -25, -25, 26, 26, 39, 39, 62, 83, 83, 86, 105, 105, 109, 122, 122, 135, 158, 158, 160, 171, 196, 196, 238, 242, 242, 265, 265, 266, 271, 284, 289, 289, 294, 294, 305, 315, 318, 318, 333, 333, 381, 395, 433, 455, 518, 528, 550, 550, 551, 551, 551, 598, 656, 678, 695, 708], "ζ = 1/2": [-133, -133, -121, -121, 12, 12, 14, 14, 63, 63, 71, 71, 98, 98, 98, 98, 111, 111, 112, 112, 166, 166, 175, 175, 192, 192, 249, 249, 253, 253, 258, 258, 285, 285, 289, 289, 290, 290, 293, 293, 325, 325, 330, 330, 389, 389, 445, 445, 523, 523, 550, 550, 550, 550, 569, 569, 671, 671, 702, 702]}}, "density_of_states": {"bin_width_cm-1": 40, "percent_of_modes": [3, 8, 14, 5, 5, 6, 10, 10, 5, 4, 3, 1, 1, 9, 2, 2, 3, 3], "percent_imaginary": 6.9}, "mean_frequency_cm-1": null, "zero_point_energy_meV_per_atom": null, "vibrational_entropy_J_per_K_mol_atoms": null, "isochoric_heat_capacity_J_per_K_mol_atoms": null}, "structure": {"cell": {"a": 5.896, "c": 8.542}, "sites": [["Sr", "2c", 0, 0.5, 0.25], ["Ca", "2a", 0, 0, 0], ["La", "2d", 0, 0.5, 0.75], ["Bi", "2b", 0, 0, 0.5], ["O", "4e", 0, 0, 0.2578], ["O", "8i", 0.1598, 0.3159, 0.5117]], "relaxed_in": "r²SCAN", "starting_structure": "a calculated one from the Alexandria database"}, "ground_state": {"method": "r²SCAN", "program": "our DFT code", "energy_above_hull_meV_per_atom": 88, "magnetic_order": "none"}, "notes_on_the_results": {"notes": ["There are imaginary modes at 6 of the 6 wavevectors that were calculated. The lowest calculated mode is 173i cm⁻¹ at Γ. It has 91% of its kinetic energy on O. O moves furthest. So the crystal would distort at 0 K, unless zero-point motion prevents it. Heat can make such a structure stable, which harmonic phonons can't show.", "The sums over the modes don't count as values, since they need every mode to be real. With every imaginary mode, which is 6.9% of all, taken as a real one of the same size, the sums over the zone give a mean frequency of 277 cm⁻¹, a zero-point energy of 51.6 meV per atom, and at 298 K an entropy of 27.3 and a heat capacity of 20.8 J/(K·mol of atoms). The lowest gap in the spectrum runs from 459 to 516 cm⁻¹.", "The remaining notes are on the crystal's structure and ground state.", "The crystal lies 88 meV per atom above another structure of this formula, one from the Materials Project in space group Pc."]}, "run_times": {"this_property": ["Our DFT code, r²SCAN single point (20 atoms, 64 k-points): 16 s on 4 vCPUs (AMD EPYC).", "Our DFT code, r²SCAN single point, 74 runs: from 8 s (20 atoms, 64 k-points) to 78 s (40 atoms, 32 k-points) on 16 vCPUs, summing to 29 min.", "Our DFT code, r²SCAN DFPT permittivity and Born charges with their ground state (20 atoms, 36 k-points, further k-points of its own for the field's response): 16 s on 16 vCPUs (AMD EPYC).", "phonopy, phonon spectrum and thermal properties from given force constants (20 atoms): 3 s on 4 vCPUs (AMD EPYC).", "phonopy, phonon density of states from given force constants (20 atoms): 2 s on 4 vCPUs (AMD EPYC).", "phonopy, phonon dispersion from given force constants (20 atoms): 2 s on 4 vCPUs (AMD EPYC).", "Together these used 7.9 vCPU-hours."]}}